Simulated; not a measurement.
{"formula": "Ba2MgCu2", "space_group": "P4/mbm", "property": "relaxed structure and formation energy", "method": {"name": "r²SCAN", "program": "dft", "known_error": "On alloys and other crystals with few anions or none in our tests, it missed measured formation enthalpies by 0.05 eV per atom and volumes by 1.5% on average. Its competing phases and elements may have used any of our builds. Put on one zero, their energies agreed within 0.13 meV per atom in nine of ten, but about one magnetic run in fifty ended in another state."}, "notes": ["A learned potential took the relaxation's first steps, and DFT finished it. No distortion of lower symmetry was looked for, except any that an order of spins or orbitals brings, so the crystal may be unstable against one.", "The hull is built from a list of measured and predicted phases of these elements, in the same method. Most of those were relaxed by a learned potential and then loosely by DFT, which in a few left the potential's cell as it was.", "In our tests the cohesive energies of 22 transition metals missed by 0.4 eV per atom on average, and a compound carries its elements' errors in proportion.", "The states at the Fermi level are averaged over about 0.1 eV.", "The formation energy is relative to bcc Ba, hcp Mg and fcc Cu."], "caution": "Some of these results are doubtful; see the notes after them.", "values": {"formation_energy_eV_per_atom": 0.033, "energy_above_hull_meV_per_atom": 108, "cohesive_energy_eV_per_atom": 2.68, "band_gap_eV": 0.0, "states_at_fermi_level_per_eV_per_atom": 0.72, "unenhanced_sommerfeld_coefficient_mJ_per_K2_per_mol_of_atoms": 1.69, "density_g_per_cm3": 4.62, "volume_Å3_per_atom": 30.6, "magnetic_order": "none", "dimensions_of_bonding": 3, "is_polar": false, "nearest_neighbours_Å": {"Cu–Cu": 2.47, "Ba–Cu": 3.33, "Mg–Cu": 3.38}, "neighbours": {"Ba": "6 Cu at 3.33 Å and 4 Mg at 3.76 Å", "Mg": "4 Cu at 3.38 Å and 8 Ba at 3.76 Å [distorted cuboctahedron]", "Cu": "1 Cu at 2.47 Å, 6 Ba at 3.33 Å and 2 Mg at 3.38 Å"}, "lowest_mixture_of_other_formulas": [{"formula": "MgCu2", "space_group": "Fd-3m", "share_of_atoms": 0.6, "formation_energy_eV_per_atom": -0.126, "structure_is_from": "the Materials Project"}, {"formula": "Ba", "share_of_atoms": 0.4}], "energy_above_that_mixture_meV_per_atom": 108}, "structure": {"cell": {"a": 8.281, "c": 4.463}, "sites": [["Ba", "4g", 0.1834, 0.6834, 0], ["Mg", "2b", 0, 0, 0.5], ["Cu", "4h", 0.3946, 0.8946, 0.5]], "relaxed_in": "r²SCAN", "before_relaxation": {"source": "a calculated one from the Alexandria database", "space_group": "P4/mbm", "cell": {"a": 8.243, "c": 4.552}, "sites": [["Ba", "4g", 0.1815, 0.6815, 0], ["Mg", "2b", 0, 0, 0.5], ["Cu", "4h", 0.3916, 0.8916, 0.5]]}}, "notes_on_the_results": {"notes": ["In a separate calculation of its elastic constants at 0 K, a strain lowered the structure's energy, so it came out mechanically unstable. These values are for it undistorted.", "Another structure of this formula, one from Alexandria in space group R-3m, lies 51 meV per atom below the crystal. That structure has a formation energy of −0.019 eV per atom and 34.5 Å³ per atom, and is listed with 5 atoms in its primitive cell. On its own mesh of k-points, that structure's gap is zero in r²SCAN.", "No lower state came from starting with parallel spins. The first, coarse run had moments, which died in the relaxation."]}, "run_times": {"relaxation_and_ground_state": ["The learned potential PET-MAD, first guess at the structure, which DFT may not use (10 atoms): 10 s on 4 vCPUs (AMD EPYC).", "r²SCAN single point, 5 runs (10 atoms): from 11 s (108 k-points, spin-polarised, light settings) to 55 s (300 k-points) on 4 vCPUs, summing to 2.6 min.", "r²SCAN relaxation (10 atoms, 160 k-points, spin-polarised, 4 steps): 16 s on 16 vCPUs (AMD EPYC).", "r²SCAN single point with band energies (10 atoms, 160 k-points, bands at 84 k-points): 6 s on 16 vCPUs (AMD EPYC).", "Together these used 17 vCPU-minutes."]}}